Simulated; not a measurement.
{"formula": "CaFeP2O7", "space_group": "P2_1/c", "property": "altermagnetism and spin splitting", "method": {"name": "r²SCAN+U (U = 2.5 eV on Fe)", "program": "dft", "known_error": "Its classing of a given order agreed with a second analysis for all 137 antiferromagnets in our tests, and r²SCAN overstated the largest splitting by 40% in the one metal that we set against photoemission (Yang et al., arXiv:2405.12575)."}, "notes": ["These values belong to the calculated collinear order, which may well not be the real one, and another order would have others.", "The splittings leave out spin–orbit coupling, and are between each band and the same band of the other spin at its k-point. A mean splitting is over a mesh of 251 k-points that is skewed to keep off the planes where symmetry allows no splitting. Bands are paired in order of energy, which understates a splitting where they cross.", "The remaining notes are on the crystal's structure and ground state.", "In our tests on oxides, the gap in r²SCAN with a U missed measured ones by 0.5 eV on average, and was about as often too wide as too narrow.", "r²SCAN+U can choose the wrong magnetic order, or give one to a crystal that really has none."], "caution": "Some of these results are doubtful; see the notes after them.", "structure": {"cell": {"a": 7.395, "b": 8.741, "c": 9.12, "beta": 117.48}, "sites": [["Ca", "4e", 0.2379, 0.052, 0.3857], ["Fe", "4e", 0.2648, 0.0671, 0.8785], ["P", "4e", 0.0307, 0.7486, 0.9675], ["P", "4e", 0.4616, 0.7314, 0.2701], ["O", "4e", 0.0264, 0.106, 0.6431], ["O", "4e", 0.0542, 0.6085, 0.3844], ["O", "4e", 0.1061, 0.2336, 0.9512], ["O", "4e", 0.2494, 0.6943, 0.1103], ["O", "4e", 0.3867, 0.2382, 0.2982], ["O", "4e", 0.4504, 0.6215, 0.8536], ["O", "4e", 0.4909, 0.5913, 0.3802]], "relaxed_in": "r²SCAN+U (U = 2.5 eV on Fe)", "starting_structure": "a calculated one from the Materials Project"}, "values": {"is_altermagnet": true, "largest_spin_moment_within_a_sphere_μB": 3.49, "wave_type": "d", "mean_splitting_in_the_top_1_eV_of_filled_states_eV": 0.0, "mean_splitting_in_the_bottom_1_eV_of_empty_states_eV": 0.002, "largest_splitting_in_those_filled_states_eV": 0.001, "is_clearly_below_other_sorts_of_order": false, "best_other_order_less_best_altermagnet_meV_per_magnetic_atom": 0.0}, "ground_state": {"method": "r²SCAN+U", "program": "dft", "energy_above_hull_meV_per_atom": 20, "magnetic_order": "antiferromagnetic"}, "notes_on_the_results": {"notes": ["In the calculated order, spins are parallel out to 5.44 Å, and opposed in all of the Fe–Fe pairs at 5.57 Å and in all at 5.61 Å. The real crystal's pattern can be another.", "It is an altermagnet, of d-wave type. No translation or inversion takes one spin's atoms to the other's, but a twofold screw rotation does. So the two spins' bands are split, with a sign that changes across two surfaces through Γ. Of the orders that were searched, the best that isn't an altermagnet lies within 0.5 meV per Fe of it, which is too close to rank. That compares the best order of each sort on the structure and k-points of the search's rougher runs, and so leaves out what each gains by relaxing. An order that alternates from cell to cell is no altermagnet. For each of the 7 distinct ways to double the cell, the one that is most like this order was also run, with no atom moved from this order's own relaxed structure. The lowest of those, which alternates across the (100) planes, lies within 0.5 meV per Fe of it, which is too close to rank. The energy that is given for the best other order counts the lowest of the doubled cells too.", "The remaining notes are on the crystal's structure and ground state.", "The crystal lies 20 meV per atom above another structure of this formula, one from the Materials Project in space group P-1."]}, "run_times": {"this_property": ["r²SCAN+U single point with band energies (44 atoms, 72 k-points, bands at 125 k-points, spin-polarised): 3.6 min on 16 vCPUs (Intel Xeon).", "r²SCAN+U single point, 8 runs (spin-polarised): from 74 s to 2.8 min (both of those: 88 atoms, 24 k-points) on 16 vCPUs, summing to 15 min.", "Together these used 5.0 vCPU-hours."]}}